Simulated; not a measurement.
{"material": "Os(0001) on MoB(110) (α-MoB structure)", "family": "metal films on borides", "design": {"metal": "Os(0001)", "substrate": "MoB(110)"}, "interface": "Os(0001) on MoB(110) (α-MoB structure)", "metal_structure": "hcp", "model": "A clean film on a clean face, at 0 K. It is strained to a common cell with at least six of its atoms to a layer, and never to a smaller one or a multiple of that, even where the two lattices match, so it usually meets the face at many different sites. The work of adhesion is the work to part them, or twice the metal's surface energy if that is less. The contact angle follows from it by the Young–Dupré equation.", "method": "r²SCAN+rVV10 with PAW at 450 eV, in the DFT code. The learned potential PET-MAD searched for the face's reconstruction and the film's placing, and DFT relaxed the lowest that it found, with the ceramic's lower half held and the film's outer layers rigid. There is no dipole correction. Each material's crystal and surface energy, and an insulator's band edges, were calculated once beforehand, and aren't among this design's timed runs.", "check_against_measurements": {"summary": "The work of adhesion was compared with published wetting, mostly read at second hand (Samsonov 1973, Passerone 2006 and 2007, and others). Nearly all is of liquid drops, whose works were divided by 0.78, the median ratio of the liquids' measured tensions to the calculated surface energies. On 18 pairs, changes were 1.21 J/m² off, against 1.36 for predicting none. All 18 were calculated to wet fully, though 13 were measured at over 90°, perhaps on oxidised faces. Each value is then twice the metal's surface energy, whatever the substrate. With one disputed pair, Cu on TiB₂, the method is no better than predicting no change. The height is unchecked. Those pairs are all on TiB₂, ZrB₂ and HfB₂, so the other borides are unchecked, as are films of Sb, Bi and compounds.", "properties": {"work of adhesion": {"bar": "missed, with an error in a change of 1.21 J/m² where at most 0.45 was allowed, and 55% of signs right where 80% were needed", "least_change_taken_as_resolved": "1.3 J/m²"}}}, "work_of_adhesion_J_per_m2": 4.59, "work_to_part_J_per_m2": 4.59, "work_to_part_before_sides_relax_J_per_m2": 6.25, "work_to_part_by_PET_MAD_J_per_m2": 3.92, "given_back_as_sides_relax_J_per_m2": {"film": 1.26, "ceramic": 0.39}, "contact_angle_degrees": 75, "metal_surface_energy_J_per_m2": 3.64, "ceramic_surface_energy_mean_of_both_faces_J_per_m2": 3.14, "first_layer_above_highest_ceramic_atom_angstrom": 1.74, "first_layer_to_nearest_ceramic_atom": {"Os–Mo": {"least_angstrom": 2.57, "mean_angstrom": 2.77, "film_atoms": 12, "film_atoms_near_the_least": 10, "near_means_within_angstrom": 0.35}, "Os–B": {"least_angstrom": 2.18, "mean_angstrom": 2.5, "film_atoms": 12, "film_atoms_near_the_least": 8, "near_means_within_angstrom": 0.35}}, "in_the_top_angstrom_of_a_cell_of_the_bare_face": "4 B and 2 Mo", "area_angstrom2": 74.5, "film_principal_strains": [0.0335, -0.0695], "angle_as_laid_between_film_shortest_in_plane_bond_and_face_shortest_repeat_degrees": 32.7, "k_mesh": [6, 2, 1], "crystals": ["MoB is indexed in I41/amd, with a = 3.111 Å, c = 16.931 Å, as DFT relaxed it. It started from the Crystallography Open Database's entry 9008953, which PET-MAD relaxed first."], "structure_relaxed_by_PET_MAD": {"cell_angstrom": [[-1.107, 4.259, 0.0], [-16.387, -4.259, 0.0], [0.0, 0.0, 27.221]], "elements": ["Mo", "Mo", "Mo", "Mo", "B", "B", "B", "B", "Mo", "Mo", "Mo", "Mo", "B", "B", "B", "B", "Mo", "Mo", "Mo", "Mo", "B", "B", "B", "B", "Mo", "Mo", "Mo", "Mo", "B", "B", "B", "B", "Mo", "Mo", "Mo", "Mo", "B", "B", "B", "B", "Mo", "Mo", "Mo", "Mo", "B", "B", "B", "B", "Mo", "Mo", "Mo", "Mo", "B", "B", "B", "B", "Mo", "Mo", "Mo", "Mo", "B", "B", "B", "B", "Os", "Os", "Os", "Os", "Os", "Os", "Os", "Os", "Os", "Os", "Os", "Os", "Os", "Os", "Os", "Os", "Os", "Os", "Os", "Os", "Os", "Os", "Os", "Os", "Os", "Os", "Os", "Os", "Os", "Os", "Os", "Os", "Os", "Os", "Os", "Os", "Os", "Os", "Os", "Os", "Os", "Os", "Os", "Os", "Os", "Os", "Os", "Os"], "positions_angstrom": [[-6.034, 2.976, 5.65], [-13.674, -1.283, 5.65], [-3.82, 1.282, 5.649], [-11.459, -2.976, 5.649], [-2.609, -0.66, 5.5], [-11.356, -0.66, 5.5], [-6.136, 0.658, 5.5], [-14.883, 0.658, 5.5], [-8.128, 1.3, 6.621], [-15.768, -2.958, 6.621], [-1.726, 2.958, 6.621], [-9.366, -1.301, 6.621], [-1.691, 0.676, 6.202], [-10.437, 0.676, 6.202], [-7.054, -0.676, 6.207], [-15.8, -0.676, 6.207], [-5.476, 0.832, 7.715], [-14.223, 0.832, 7.715], [-3.271, -0.833, 7.715], [-12.018, -0.833, 7.715], [-3.102, 1.463, 7.713], [-11.849, 1.463, 7.713], [-5.646, -1.463, 7.712], [-14.393, -1.463, 7.712], [-7.601, -0.839, 8.771], [-16.348, -0.839, 8.771], [-1.146, 0.839, 8.771], [-9.893, 0.839, 8.771], [-2.38, 2.791, 8.771], [-10.02, -1.468, 8.771], [-7.473, 1.468, 8.771], [-15.113, -2.791, 8.771], [-4.942, -1.292, 9.926], [-13.696, -1.291, 9.922], [-3.801, 1.288, 9.909], [-11.443, -2.97, 9.937], [-2.586, -0.668, 9.927], [-11.306, -0.666, 9.923], [-6.183, 0.659, 9.916], [-13.803, -3.595, 9.941], [-8.146, 1.305, 10.97], [-15.778, -2.952, 10.965], [-1.722, 2.961, 10.948], [-9.335, -1.306, 10.979], [-1.87, 0.643, 10.944], [-10.601, 0.646, 10.963], [-6.888, -0.652, 10.955], [-15.631, -0.642, 10.967], [-5.489, 0.84, 12.156], [-14.25, 0.838, 12.213], [-3.258, -0.847, 12.177], [-11.989, -0.85, 12.171], [-3.128, 1.457, 12.155], [-10.768, -2.814, 12.16], [-6.706, 2.803, 12.151], [-14.383, -1.464, 12.17], [-7.598, -0.817, 13.05], [-16.461, -0.851, 13.022], [-1.086, 0.836, 12.996], [-9.841, 0.818, 13.045], [-2.337, 2.789, 13.182], [-10.044, -1.564, 13.278], [-7.407, 1.55, 13.258], [-15.214, -2.81, 13.249], [-17.828, 2.093, 15.269], [-18.86, -0.514, 15.203], [-21.018, 1.319, 14.309], [-21.519, -1.104, 15.209], [-23.552, 0.689, 14.927], [-24.29, -1.832, 15.3], [-26.239, -0.021, 15.32], [-27.034, -2.475, 15.305], [-28.894, -0.692, 14.89], [-29.732, -3.206, 15.209], [-31.44, -1.376, 14.312], [-15.901, 0.385, 15.236], [-17.244, -0.659, 17.325], [-19.208, 1.109, 17.345], [-20.037, -1.402, 17.366], [-21.906, 0.414, 17.328], [-22.691, -2.09, 17.366], [-24.61, -0.289, 17.394], [-25.466, -2.785, 17.421], [-27.41, -1.008, 17.427], [-28.206, -3.528, 17.35], [-30.1, -1.72, 17.367], [-30.852, -4.225, 17.349], [-16.393, 1.842, 17.415], [-17.986, 2.15, 19.565], [-18.799, -0.334, 19.565], [-20.718, 1.441, 19.565], [-21.53, -1.044, 19.565], [-23.449, 0.731, 19.565], [-24.261, -1.753, 19.565], [-26.18, 0.021, 19.565], [-26.992, -2.463, 19.565], [-28.911, -0.689, 19.565], [-29.723, -3.173, 19.565], [-31.642, -1.398, 19.565], [-16.068, 0.376, 19.565], [-17.249, -0.689, 21.721], [-19.168, 1.086, 21.721], [-19.98, -1.398, 21.721], [-21.899, 0.376, 21.721], [-22.711, -2.108, 21.721], [-24.63, -0.334, 21.721], [-25.442, -2.818, 21.721], [-27.361, -1.044, 21.721], [-28.173, -3.528, 21.721], [-30.092, -1.753, 21.721], [-30.904, -4.238, 21.721], [-16.436, 1.796, 21.721]]}, "structure_relaxed_by_DFT": {"cell_angstrom": [[-1.107, 4.259, 0.0], [-16.387, -4.259, 0.0], [0.0, 0.0, 27.221]], "elements": ["Mo", "Mo", "Mo", "Mo", "B", "B", "B", "B", "Mo", "Mo", "Mo", "Mo", "B", "B", "B", "B", "Mo", "Mo", "Mo", "Mo", "B", "B", "B", "B", "Mo", "Mo", "Mo", "Mo", "B", "B", "B", "B", "Mo", "Mo", "Mo", "Mo", "B", "B", "B", "B", "Mo", "Mo", "Mo", "Mo", "B", "B", "B", "B", "Mo", "Mo", "Mo", "Mo", "B", "B", "B", "B", "Mo", "Mo", "Mo", "Mo", "B", "B", "B", "B", "Os", "Os", "Os", "Os", "Os", "Os", "Os", "Os", "Os", "Os", "Os", "Os", "Os", "Os", "Os", "Os", "Os", "Os", "Os", "Os", "Os", "Os", "Os", "Os", "Os", "Os", "Os", "Os", "Os", "Os", "Os", "Os", "Os", "Os", "Os", "Os", "Os", "Os", "Os", "Os", "Os", "Os", "Os", "Os", "Os", "Os", "Os", "Os"], "positions_angstrom": [[-6.034, 2.976, 5.65], [-13.674, -1.283, 5.65], [-3.82, 1.282, 5.649], [-11.459, -2.976, 5.649], [-2.609, -0.66, 5.5], [-11.356, -0.66, 5.5], [-6.136, 0.658, 5.5], [-14.883, 0.658, 5.5], [-8.128, 1.3, 6.621], [-15.768, -2.958, 6.621], [-1.726, 2.958, 6.621], [-9.366, -1.301, 6.621], [-1.691, 0.676, 6.202], [-10.437, 0.676, 6.202], [-7.054, -0.676, 6.207], [-15.8, -0.676, 6.207], [-5.476, 0.832, 7.715], [-14.223, 0.832, 7.715], [-3.271, -0.833, 7.715], [-12.018, -0.833, 7.715], [-3.102, 1.463, 7.713], [-11.849, 1.463, 7.713], [-5.646, -1.463, 7.712], [-14.393, -1.463, 7.712], [-7.601, -0.839, 8.771], [-16.348, -0.839, 8.771], [-1.146, 0.839, 8.771], [-9.893, 0.839, 8.771], [-2.38, 2.791, 8.771], [-10.02, -1.468, 8.771], [-7.473, 1.468, 8.771], [-15.113, -2.791, 8.771], [-4.946, -1.294, 9.915], [-13.691, -1.288, 9.915], [-3.811, 1.284, 9.9], [-11.447, -2.976, 9.923], [-2.582, -0.667, 9.925], [-11.307, -0.666, 9.908], [-6.191, 0.653, 9.907], [-13.81, -3.591, 9.94], [-8.15, 1.288, 10.955], [-15.788, -2.952, 10.96], [-1.722, 2.969, 10.945], [-9.34, -1.31, 10.955], [-1.87, 0.659, 10.941], [-10.594, 0.64, 10.938], [-6.904, -0.66, 10.945], [-15.634, -0.65, 10.951], [-5.529, 0.846, 12.121], [-14.263, 0.843, 12.179], [-3.26, -0.848, 12.151], [-11.96, -0.869, 12.129], [-3.14, 1.46, 12.164], [-10.767, -2.823, 12.158], [-6.724, 2.807, 12.154], [-14.381, -1.462, 12.18], [-7.62, -0.849, 13.045], [-16.454, -0.836, 13.011], [-1.103, 0.833, 13.008], [-9.855, 0.803, 13.02], [-2.357, 2.794, 13.172], [-10.055, -1.577, 13.279], [-7.407, 1.542, 13.292], [-15.226, -2.808, 13.274], [-17.763, 2.133, 15.246], [-18.81, -0.529, 15.173], [-21.036, 1.291, 14.314], [-21.463, -1.093, 15.192], [-23.561, 0.711, 14.909], [-24.255, -1.772, 15.312], [-26.21, 0.038, 15.296], [-26.99, -2.44, 15.296], [-28.846, -0.63, 14.891], [-29.73, -3.19, 15.185], [-31.411, -1.348, 14.305], [-15.885, 0.394, 15.237], [-17.213, -0.639, 17.306], [-19.171, 1.139, 17.323], [-20.005, -1.352, 17.385], [-21.859, 0.454, 17.288], [-22.644, -2.047, 17.354], [-24.591, -0.249, 17.378], [-25.428, -2.748, 17.412], [-27.375, -0.964, 17.389], [-28.199, -3.489, 17.324], [-30.08, -1.691, 17.357], [-30.811, -4.176, 17.355], [-16.371, 1.87, 17.412], [-17.957, 2.182, 19.514], [-18.769, -0.302, 19.514], [-20.688, 1.473, 19.514], [-21.5, -1.012, 19.514], [-23.419, 0.763, 19.514], [-24.231, -1.721, 19.514], [-26.15, 0.053, 19.514], [-26.962, -2.431, 19.514], [-28.882, -0.657, 19.514], [-29.694, -3.141, 19.514], [-31.613, -1.366, 19.514], [-16.038, 0.408, 19.514], [-17.219, -0.657, 21.669], [-19.138, 1.118, 21.669], [-19.95, -1.366, 21.669], [-21.869, 0.408, 21.669], [-22.681, -2.076, 21.669], [-24.6, -0.302, 21.669], [-25.412, -2.786, 21.669], [-27.332, -1.012, 21.669], [-28.144, -3.496, 21.669], [-30.063, -1.721, 21.669], [-30.875, -4.206, 21.669], [-16.407, 1.828, 21.669]]}, "run_times": ["search of a film's placings with PET-MAD (112 atoms): 57 s on 16 vCPUs (AMD EPYC).", "r²SCAN+rVV10 relaxation of a slab, 5 runs (48 to 112 atoms): 64 to 889 s each on 16 vCPUs (Intel Xeon)."]}